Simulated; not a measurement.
{"formula": "Y12Zn6Sn", "space_group": "Im-3", "property": "orbital make-up of the electronic states", "method": {"name": "r²SCAN, with Löwdin's projections of the states", "program": "our DFT code", "known_error": "In our tests on 61 crystals, our DFT code and VASP agreed within 0.05 eV on a centre and 1 point on a share nine times in ten, but another choice of orbitals often changes a share by 10 to 60% of itself, and typically moves a centre by 0.1 eV, or by 0.3 for an early metal's d and 0.7 for a metal's p."}, "notes": ["Our DFT code projects the states on free atoms' orbitals, made orthogonal by Löwdin's method, and our own script averages over energy, so counts and shares are approximate.", "A shell's centre is the mean energy of the middle 80% of its filled states, over all its element's atoms, and its marks are the means around their 10% and 90% points. Its count includes its share of the bonds, so a formally empty shell has one too.", "In our tests against measurement (in arXiv:1505.05245 and arXiv:2007.11150), r²SCAN put the d states of Zn and Cd 1.6 to 3.2 eV too high.", "Energies are from the Fermi level, and states are counted down to −17 eV. A shell may have gaps between its marks, so its centre is a mean and needn't be a level. Weight in a distant band can pull a mark far out, and the centre too.", "Densities of states are of both spins, and are converged to about 5%, except beside narrow peaks and in dips. Those at the Fermi level are averaged over about 0.1 eV, so beside a steep edge they take in its tail.", "The rest of the states lies in shells that aren't named, such as most elements' outer s, or in no orbital, as between the atoms. Most metals' empty p shells aren't projected on, so their neighbours' counts and shares take in part of that weight.", "The d shell of Y is wide enough to take in part of the neighbours' states, so its weight in the filled states and at the Fermi level can be too high.", "These states are calculated without spin–orbit coupling, which would split Sn 5p."], "structure": {"cell": {"a": 10.03}, "sites": [["Y", "24g", 0, 0.1912, 0.2941], ["Zn", "12e", 0.1217, 0, 0.5], ["Sn", "2a", 0, 0, 0]], "relaxed_in": "r²SCAN", "starting_structure": "a calculated one from the Alexandria database"}, "values": {"filled_shells": {"Y 4d": {"electrons_per_atom": 2.2, "centre_eV": -1.38, "lower_mark_eV": -4.2, "upper_mark_eV": -0.3}, "Zn 3d": {"electrons_per_atom": 9.9, "centre_eV": -7.44, "lower_mark_eV": -7.8, "upper_mark_eV": -7.2}, "Sn 5s": {"electrons_per_atom": 1.4, "centre_eV": -7.73, "lower_mark_eV": -7.9, "upper_mark_eV": -6.0}, "Sn 5p": {"electrons_per_atom": 3.4, "centre_eV": -2.43, "lower_mark_eV": -3.4, "upper_mark_eV": -1.2}}, "states_at_the_fermi_level_per_eV_per_atom": 0.58, "mean_states_per_eV_per_atom_in_ranges_from_the_fermi_level": {"−1.5 to 0 eV": 0.75, "−0.3 to 0 eV": 0.71, "0 to 0.3 eV": 1.03, "0 to 1.5 eV": 1.12}, "shares_at_the_fermi_level_percent": {"Y 4d": 84, "Sn 5p": 1, "Zn 3d": 1, "the rest": 15}, "states_at_the_fermi_level_per_eV_per_atom_of_its_element": {"Y 4d": 0.77, "Zn 3d": 0.009, "Sn 5s": 0.005, "Sn 5p": 0.06}}, "ground_state": {"method": "r²SCAN", "program": "our DFT code", "energy_above_hull_meV_per_atom": 77, "magnetic_order": "none"}, "notes_on_the_results": {"notes": ["Within 1.5 eV of the Fermi level the density of states, per eV and atom and averaged over about 0.1 eV, is highest (1.84) at +0.45 eV. It stays above half of that from +0.12 to +0.62 eV. Within 1.5 eV of the Fermi level it is lowest (0.41) at −1.35 eV."]}, "run_times": {"this_property": ["Our DFT code, r²SCAN single point with density of states (19 atoms, 5×5×5 k-mesh, 10×10×10 k-mesh for the density of states): 20 s on 16 vCPUs (AMD EPYC)."]}}